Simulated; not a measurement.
{"formula": "C6H6ClNO2", "space_group": "P2_1/c", "property": "orbital make-up of the electronic states", "method": {"name": "r²SCAN+rVV10, with Löwdin's projections of the states", "program": "our DFT code", "known_error": "In our tests on 61 crystals, our DFT code and VASP agreed within 0.05 eV on a centre and 1 point on a share nine times in ten, but another choice of orbitals often changes a share by 10 to 60% of itself, and typically moves a centre by 0.1 eV, or by 0.3 for an early metal's d and 0.7 for a metal's p."}, "notes": ["Our DFT code projects the states on free atoms' orbitals, made orthogonal by Löwdin's method, and our own script averages over energy, so counts and shares are approximate.", "A shell's centre is the mean energy of the middle 80% of its filled states, over all its element's atoms, and its marks are the means around their 10% and 90% points. Its count includes its share of the bonds, so a formally empty shell has one too.", "Energies are from the valence-band top, and states are counted down to −12 eV. A shell may have gaps between its marks, so its centre is a mean and needn't be a level. Weight in a distant band can pull a mark far out, and the centre too.", "The shares of the highest filled and the lowest empty state are means over any states that are degenerate with them. Those within 0.3 eV can differ, since a flatter band nearby can outweigh that state.", "The rest of the states lies in shells that aren't named, such as most elements' outer s, or in no orbital, as between the atoms.", "The remaining notes are on the crystal's structure and ground state.", "In a crystal of molecules, the gap in r²SCAN+rVV10 was typically 35 to 45% narrower than by G₀W₀ in our tests."], "caution": "Some of these results are doubtful; see the notes after them.", "structure": {"cell": {"a": 11.907, "b": 6.604, "c": 8.311, "beta": 90.04}, "sites": [["C", "4e", 0.0893, 0.1402, 0.338], ["C", "4e", 0.1466, 0.0053, 0.4422], ["C", "4e", 0.1969, 0.7063, 0.5428], ["C", "4e", 0.2352, 0.0407, 0.5504], ["C", "4e", 0.2672, 0.6487, 0.1111], ["C", "4e", 0.3861, 0.2395, 0.0117], ["H", "4e", 0.065, 0.7306, 0.3724], ["H", "4e", 0.1095, 0.1978, 0.8494], ["H", "4e", 0.1952, 0.5446, 0.5617], ["H", "4e", 0.3765, 0.241, 0.881], ["H", "4e", 0.4131, 0.0904, 0.052], ["H", "4e", 0.447, 0.1458, 0.5486], ["O", "4e", 0.0205, 0.0813, 0.2365], ["O", "4e", 0.279, 0.2242, 0.5868], ["N", "4e", 0.1259, 0.6995, 0.9425], ["Cl", "4e", 0.3773, 0.6982, 0.2383]], "relaxed_in": "r²SCAN+rVV10", "starting_structure": "a measured one from the Crystallography Open Database"}, "values": {"filled_shells": {"C 2p": {"electrons_per_atom": 2.6, "centre_eV": -5.44, "lower_mark_eV": -9.4, "upper_mark_eV": -0.7}, "H 1s": {"electrons_per_atom": 0.6, "centre_eV": -6.15, "lower_mark_eV": -10.0, "upper_mark_eV": -2.3}, "O 2p": {"electrons_per_atom": 4.4, "centre_eV": -4.05, "lower_mark_eV": -7.9, "upper_mark_eV": -0.9}, "N 2p": {"electrons_per_atom": 3.5, "centre_eV": -5.97, "lower_mark_eV": -9.8, "upper_mark_eV": -1.1}, "Cl 3p": {"electrons_per_atom": 5.1, "centre_eV": -3.75, "lower_mark_eV": -7.0, "upper_mark_eV": -1.6}}, "shares_within_0.3_eV_of_the_valence_band_top_percent": {"C 2p": 64, "Cl 3p": 18, "O 2p": 10, "N 2p": 6, "the rest": 1}, "shares_within_0.3_eV_of_the_conduction_band_bottom_percent": {"C 2p": 67, "O 2p": 20, "N 2p": 8, "the rest": 5}, "shares_of_the_highest_filled_state_percent": {"C 2p": 63, "Cl 3p": 21, "N 2p": 8, "O 2p": 7, "the rest": 1}, "shares_of_the_lowest_empty_state_percent": {"C 2p": 69, "O 2p": 18, "N 2p": 7, "the rest": 5}}, "ground_state": {"method": "r²SCAN+rVV10", "program": "our DFT code", "energy_above_hull_meV_per_atom": 350, "magnetic_order": "none"}, "notes_on_the_results": {"notes": ["What a shell has below the lowest energy that is counted, as in the 2s bands of N, O and F, is left out, so its count can be short. That limit may run through a band here, so the marks and centres of H 1s may depend on it.", "The remaining notes are on the crystal's structure and ground state.", "Its volume ends 9% smaller than in the measured structure from which it began. The calculation leaves out thermal and zero-point expansion.", "Another structure of this formula, a measured one (COD 2200033) in space group P2_1/m, made of separate Cl and C₆H₆O₂N groups, lies 153 meV per atom below the crystal."]}, "run_times": {"this_property": ["Our DFT code, r²SCAN+rVV10 single point with density of states (64 atoms, 36 k-points, 315-point k-mesh for the density of states): 2.1 min on 16 vCPUs (Intel Xeon)."]}}